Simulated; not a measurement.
{"formula": "CoIrCl6", "space_group": "P1", "property": "plasma frequency and Fermi velocity", "method": {"name": "r²SCAN+U+rVV10 (U = 2.3 eV on Co)", "program": "The DFT code and BoltzTraP2 26.3.1", "known_error": "In our tests on 28 metals, its plasma frequencies missed the measured ones by 13% in the median and were mostly too high, most of all in the magnets Fe and FeSn, at 1.7 and 2.6 times the measured."}, "notes": ["BoltzTraP2 interpolated the bands from 1756 irreducible k-points. The sums over the Fermi surface are at 300 K, without spin–orbit coupling. The plasma frequency is Drude's, unscreened. All electrons are taken to have one mean free path λ, which isn't calculated. Correlations that make electrons heavier are left out.", "These figures depend on the U, and this method can leave a real Mott insulator metallic.", "These are the figures of the magnetic order that is given, and can change much with that order.", "The remaining notes are on the crystal's structure and ground state.", "The magnetic orders were compared without spin–orbit coupling, which is strong on Ir, and can change which is lowest.", "r²SCAN+U+rVV10 can choose the wrong magnetic order, or give one to a crystal that really has none.", "With a U, an order of the d orbitals can distort a crystal far more than it really does."], "caution": "The crystal's structure or ground state is in some doubt; see the notes after the results.", "values": {"plasma_frequency_eV": 1.05, "rms_fermi_velocity_1e5_m_per_s": 1.24, "resistivity_times_mean_free_path_1e-16_ohm_m2": 60.6, "lowest_plasma_frequency_eV": 0.9, "highest_plasma_frequency_eV": 1.2, "resistivity_times_mean_free_path_along_best_axis_1e-16_ohm_m2": 48.6, "resistivity_times_mean_free_path_along_worst_axis_1e-16_ohm_m2": 83.7, "spin_polarisation_of_current_percent": 100}, "structure": {"cell": {"a": 5.969, "b": 6.014, "c": 6.053, "alpha": 60.24, "beta": 70.38, "gamma": 80.52}, "sites": [["Co", "1a", 0, 0, 0], ["Ir", "1a", 0.9998, 0.6659, 0.6653], ["Cl", "1a", 0.2348, 0.6745, 0.8991], ["Cl", "1a", 0.2369, 0.3444, 0.5969], ["Cl", "1a", 0.2387, 0.9739, 0.2672], ["Cl", "1a", 0.7602, 0.3461, 0.0543], ["Cl", "1a", 0.7638, 0.6771, 0.4241], ["Cl", "1a", 0.7644, 0.9793, 0.7512]], "relaxed_in": "r²SCAN+U+rVV10 (U = 2.3 eV on Co)", "starting_structure": "a calculated one from the Open Quantum Materials Database"}, "ground_state": {"method": "r²SCAN+U+rVV10", "program": "dft", "energy_above_hull_meV_per_atom": 0, "magnetic_order": "ferrimagnetic"}, "notes_on_the_results": {"notes": ["The plasma frequency is 1.20 eV at 4° from a, 1.02 at 4° from the normal to the ac plane and 0.90 at 19° from c, with a root mean square of 1.05.", "The resistivity times λ is 48.6 × 10⁻¹⁶ Ω m² at 5° from a, 58.8 at 5° from the normal to the ac plane and 83.7 at 17° from c, with a harmonic mean of 60.6.", "The mean plasma frequency is 1.05 eV for the majority spin and 0.02 eV for the minority spin, which add in squares. In these sums the two spins have 0.60 and 0.00 states per eV and atom. With one relaxation time, the current's spin polarisation is 100%, in favour of the majority spin.", "The remaining notes are on the crystal's structure and ground state.", "The crystal's structure is within 0.1 Å of space group C2.", "The crystal's relaxation began in space group C2 with 8 atoms in the primitive cell, and didn't keep that symmetry.", "The crystal comes out as a metal with its U, which suits insulators: a U favours moments, and an order of charges or orbitals that would open a gap can be missed.", "Spin–orbit coupling takes the ground state's density of states at the Fermi level from 0.60 to 0.34 per eV per atom. So large a change may come from a sharp peak, and is then unreliable."]}, "run_times": {"this_property": ["r²SCAN+U+rVV10 single point with band energies, 7 runs (8 atoms, 512 k-points, spin-polarised): from 34 s (bands at 242 k-points) to 1.7 min (bands at 586 k-points) on 16 vCPUs, summing to 8.7 min.", "BoltzTraP2, band interpolation and Boltzmann transport, 3 runs (8 atoms, 5 bands): from 4 s (242 irreducible k-points) to 13 s (1,756 irreducible k-points) on 4 vCPUs (AMD EPYC), summing to 22 s.", "Together these used 2.3 vCPU-hours."]}}